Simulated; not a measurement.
{"formula": "Ag4Au3", "space_group": "Immm", "property": "plasma frequency and Fermi velocity", "method": {"name": "r²SCAN", "program": "The DFT code and BoltzTraP2 26.3.1", "known_error": "In our tests on 28 metals, its plasma frequencies missed the measured ones by 13% in the median and were mostly too high, most of all in the magnets Fe and FeSn, at 1.7 and 2.6 times the measured."}, "notes": ["BoltzTraP2 interpolated the bands from 5830 irreducible k-points. The sums over the Fermi surface are at 300 K, without spin–orbit coupling. The plasma frequency is Drude's, unscreened. All electrons are taken to have one mean free path λ, which isn't calculated. Correlations that make electrons heavier are left out."], "structure": {"cell": {"a": 2.884, "b": 4.152, "c": 20.298}, "sites": [["Ag", "4i", 0, 0, 0.2856], ["Ag", "4i", 0, 0, 0.4285], ["Au", "2a", 0, 0, 0], ["Au", "4i", 0, 0, 0.1434]], "relaxed_in": "r²SCAN", "starting_structure": "a calculated one from the Alexandria database"}, "values": {"plasma_frequency_eV": 7.96, "rms_fermi_velocity_1e5_m_per_s": 12.7, "resistivity_times_mean_free_path_1e-16_ohm_m2": 10.3, "lowest_plasma_frequency_eV": 7.6, "highest_plasma_frequency_eV": 8.24, "resistivity_times_mean_free_path_along_best_axis_1e-16_ohm_m2": 9.11, "resistivity_times_mean_free_path_along_worst_axis_1e-16_ohm_m2": 11.6}, "ground_state": {"method": "r²SCAN", "program": "dft", "energy_above_hull_meV_per_atom": 0, "magnetic_order": "none"}, "notes_on_the_results": {"notes": ["The plasma frequency is 8.24 eV along a, 8.03 along c and 7.60 along b, with a root mean square of 7.96. On their own k-mesh, these sums have 0.26 states per eV and atom at the Fermi level.", "The resistivity times λ is 9.11 × 10⁻¹⁶ Ω m² along a, 10.4 along c and 11.6 along b, with a harmonic mean of 10.3."]}, "run_times": {"this_property": ["r²SCAN single point with band energies (7 atoms, 384 k-points, bands at 130 k-points): 16 s on 4 vCPUs (AMD EPYC).", "r²SCAN single point with band energies, 15 runs (7 atoms, 384 k-points): from 10 s (bands at 346 k-points) to 25 s (bands at 971 k-points) on 16 vCPUs (AMD EPYC), summing to 4.2 min.", "BoltzTraP2, band interpolation and Boltzmann transport, 4 runs (7 atoms, 7 bands): from 10 s (130 irreducible k-points) to 41 s (2,452 irreducible k-points) on 4 vCPUs (AMD EPYC), summing to 83 s.", "BoltzTraP2, band interpolation and Boltzmann transport (7 atoms, 7 bands, 5,830 irreducible k-points): 2.2 min on 32 vCPUs (AMD EPYC).", "Together these used 2.4 vCPU-hours."]}}